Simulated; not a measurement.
{"material": "amorphous Sb₃₁Se₅₆S₁₃", "nominal_atomic_percent": {"S": 13.0, "Sb": 31.0, "Se": 56.0}, "how_its_cells_were_made": "A learned potential (a NEP) cooled 6 melts of about 100 atoms (starting temperature 1200 K) at 0.7 to 2.1 K/ps, under 0.3 GPa, and another, PET-MAD, annealed them. VASP, in r²SCAN+rVV10 without spin, then relaxed each glass's atoms and volume at 0 K. The melts were cooled under a load, which was chosen to bring six trial glasses near their measured densities. So fast a quench leaves more disorder than a real glass has, and the composition may really crystallise or unmix.", "cells": 6, "density": {"method": "The volume that VASP's r²SCAN+rVV10 gave after the learned potential's quench.", "known_error": "It was about 4% under the measured density in 32 chalcogenide glasses and films.", "g_per_cm3": 4.88}, "thermal_conductivity": {"method": "Calculated by the harmonic theory of Allen and Feldman, in r²SCAN+rVV10 without spin, by our plane-wave PAW DFT code. That relaxed each cell's atoms again at its volume, to 0.003 eV/Å, and found its force constants by perturbation theory, at 300 eV and Γ. They were interpolated to 4×4×4 wavevectors. The long-ranged forces of the Born charges are left out in every cell, where the filled and empty levels at that k-point, which may be a defect's, lie within 0.5 eV, and the levels there are smeared by 0.05 eV. A mode's diffusivity sums its couplings to the others by the heat flux, and we gave that sum's delta function a Gaussian's standard deviation of 0.35 to 0.37 meV, which is four spacings of the lower half of the modes. The modes have Bose–Einstein statistics, and the structure is frozen at every temperature. Anharmonicity, the long free paths of sound waves, any electrons' heat and a film's interfaces are left out.", "known_error": "It usually reads low, and it failed its check on changes. For about 35 chalcogenide glasses and films at room temperature, it gave a median of about 0.75 of the measured value, and 0.6 to 1.15 for eight in ten. Most bulk selenides read about 0.7, as did Ge₂Sb₂Te₅, the best-measured film, while one laboratory's films and two Te-rich glasses mostly read high. It followed the changes among bulk Ge–Ga–Se glasses, but among like tellurides it did worse than assuming none. Other temperatures are unchecked, and many such glasses soften or crystallise below 600 K.", "numerical_tests": "In tests on about ten chalcogenide cells, another k-point moved the value at 300 K by up to 4%, and the recommended 500 eV by about 1% at most. Leaving out the Born charges' forces lowered it by 2 to 6%. VASP's force constants, with our own sum, gave 7% more in one cell. Twice the atoms moved GeSe₂'s by −1 ± 3%.", "cautions": ["Some of these results are doubtful; see the notes after them."], "at_300_k_w_per_m_k": 0.17, "its_standard_error_over_the_cells": 0.005, "by_cell_at_300_k_w_per_m_k": {"1": 0.183, "2": 0.177, "3": 0.171, "4": 0.152, "5": 0.162, "6": 0.177}, "thermal_diffusivity_at_300_k_mm2_per_s": 0.126, "by_temperature_w_per_m_k": {"100 K": 0.156, "150 K": 0.164, "200 K": 0.168, "250 K": 0.169, "300 K": 0.17, "400 K": 0.171, "500 K": 0.172, "600 K": 0.172}, "notes_on_the_results": {"cautions": ["In cells 2, 3, 4 and 6, some interpolated modes away from Γ are imaginary, and are left out.", "In cell 2, halving or doubling the Gaussian changes the value at 300 K by 19%.", "In cell 2, halving or doubling the Gaussian changes the value at 100 K by 22%."]}}, "minimum_thermal_conductivity": {"method": "Cahill and Pohl's formula, for comparison, with the speeds of sound from Voigt's averages of VASP's r²SCAN+rVV10 elastic constants. For those a learned potential proposed how the ions follow a strain.", "known_error": "It reads high. For about 35 chalcogenides, the value at 300 K was a median 1.3 times the measured one, and 1.1 to 2.1 for eight in ten. Such cells' Young's moduli average about 14% under the measured ones, so the speeds are probably a little low.", "longitudinal_and_transverse_speeds_km_per_s": [2.29, 1.22], "at_300_k_w_per_m_k": 0.27, "at_high_temperature_w_per_m_k": 0.28}, "thermodynamics": {"method": "Our harmonic sums over the same r²SCAN+rVV10 modes of our DFT code, at constant volume.", "known_error": "They weren't checked against measurements. They leave out anharmonicity, expansion, the glass transition and the configurational entropy.", "heat_capacity_j_per_g_k": {"100 K": 0.213, "150 K": 0.247, "200 K": 0.263, "250 K": 0.272, "300 K": 0.277, "400 K": 0.282, "500 K": 0.285, "600 K": 0.286}, "vibrational_entropy_at_300_k_j_per_k_and_mole_of_atoms": 43.2, "zero_point_energy_mev_per_atom": 24.2}, "vibrations": {"method": "Our sums over the same harmonic r²SCAN+rVV10 modes and Allen–Feldman diffusivities of our DFT code, with the cells pooled. A participation ratio is 1 where all atoms share a mode's energy equally.", "known_error": "They weren't checked against measurements. In four cells of various glasses, VASP's wavenumbers agreed within about 5 cm⁻¹ (root mean square). So small a cell describes the lowest band poorly, and overstates a localised mode's participation ratio.", "columns": ["per cent of the modes", "their mean diffusivity in mm²/s", "per cent of the conductivity at 300 K", "their mean participation ratio at Γ"], "by_wavenumber_per_cm": {"0 to 50": [17.4, 0.33, 47.6, 0.46], "50 to 100": [28.4, 0.15, 35.0, 0.43], "100 to 150": [16.8, 0.07, 9.5, 0.26], "150 to 200": [15.2, 0.043, 5.1, 0.17], "200 to 250": [12.4, 0.025, 2.4, 0.12], "250 to 300": [6.2, 0.007, 0.3, 0.04], "300 to 350": [2.8, 0.003, 0.1, 0.03], "350 to 400": [0.6, 0.001, 0.0, 0.02], "400 to 450": [0.1, 0.0, 0.0, 0.02], "450 to 500": [0.2, 0.0, 0.0, 0.02]}}, "notes_on_the_results": {"remarks": ["1 of the 6 melts showed Bragg peaks at first, and ended amorphous only when cooled again, faster."]}, "run_times": ["r²SCAN+rVV10 relaxation, perturbation theory and Allen–Feldman sums in our DFT code, 6 runs (98 to 102 atoms): 753 to 959 s each on 16 vCPUs (AMD EPYC)."]}